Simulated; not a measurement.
{"formula": "Y5Os4Ge10", "space_group": "P4/mbm", "property": "electric field gradients and quadrupole couplings", "method": {"name": "r²SCAN", "program": "dft", "known_error": "These runs use's own PAW data, which differ from the ground state's."}, "notes": ["The gradients are for atoms at rest. Vzz is the tensor's principal value of largest size. A coupling is the size of eQVzz/h, for the isotope's tabulated quadrupole moment Q (Stone, IAEA, INDC(NDS)-0833, 2021). A site's number counts its element's sites in the structure's order.", "Spin–orbit coupling is left out, which can move the gradients at and beside Os. In our tests it moved some heavy elements' by next to nothing, and Bi's in Bi₂Se₃ by over half.", "We haven't compared a gradient at Os with measurement, so the known error doesn't cover it."], "caution": "Some of these results are doubtful; see the notes after them.", "structure": {"cell": {"a": 13.039, "c": 4.313}, "sites": [["Y", "2a", 0, 0, 0], ["Y", "4h", 0.1171, 0.6171, 0.5], ["Y", "4h", 0.3269, 0.8269, 0.5], ["Os", "8i", 0.0191, 0.2463, 0], ["Ge", "4g", 0.4318, 0.9318, 0], ["Ge", "8i", 0.1639, 0.8004, 0], ["Ge", "8j", 0.0079, 0.1592, 0.5]], "relaxed_in": "r²SCAN", "starting_structure": "a calculated one from the Materials Project"}, "values": {"sites": {"Y1": {"Vzz_1e21_V_per_m2": 4.32, "asymmetry": 0.0}, "Y2": {"Vzz_1e21_V_per_m2": -4.7, "asymmetry": 0.73}, "Y3": {"Vzz_1e21_V_per_m2": 5.89, "asymmetry": 0.04}, "Os": {"Vzz_1e21_V_per_m2": -9.32, "asymmetry": 0.85, "Vzz_axis": "at right angles to c", "isotope": "189Os", "quadrupole_coupling_size_MHz": 194, "highest_NQR_line_MHz": 108}, "Ge1": {"Vzz_1e21_V_per_m2": -7.77, "asymmetry": 0.2, "isotope": "73Ge", "quadrupole_coupling_size_MHz": 36.8, "highest_NQR_line_MHz": 6.12}, "Ge2": {"Vzz_1e21_V_per_m2": -14.3, "asymmetry": 0.01, "isotope": "73Ge", "quadrupole_coupling_size_MHz": 67.9, "highest_NQR_line_MHz": 11.3}, "Ge3": {"Vzz_1e21_V_per_m2": 21.4, "asymmetry": 0.57, "isotope": "73Ge", "quadrupole_coupling_size_MHz": 101, "highest_NQR_line_MHz": 16.4}}}, "ground_state": {"method": "r²SCAN", "program": "dft", "energy_above_hull_meV_per_atom": 7, "magnetic_order": "none"}, "notes_on_the_results": {"notes": ["By Löwdin's projections in the DFT code, Os's d orbitals hold 7.21 electrons, and dxy + dx²−y² − (dxz + dyz)/2 − dz² is −0.02, with z along the axis of Vzz. These counts move charge from anions to cations, so they compare only between sites with like neighbours, and to about 0.03 electron. A positive imbalance makes Vzz more positive, but uneven p orbitals, which aren't counted, often outweigh it.", "At Y1, Y2, Y3, Ge1, Ge2 and Ge3, a coarser mesh of k-points may change the gradient by up to a quarter, or by 0.04 × 10²¹ V/m² where it is small.", "Where the asymmetry is near 1, Vzz's sign and axis say little."]}, "run_times": {"this_property": ["r²SCAN single point with electric field gradients (38 atoms, 144 k-points): 6.7 min on 4 vCPUs (Intel Xeon).", "r²SCAN single point with electric field gradients on a coarser k-mesh as a check (38 atoms, 80 k-points): 2.5 min on 4 vCPUs (Intel Xeon).", "r²SCAN single point (38 atoms, 126 k-points): 89 s on 16 vCPUs (Intel Xeon).", "Together these used 60 vCPU-minutes."]}}